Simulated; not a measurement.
{"formula": "K3NaMnCl6", "space_group": "R-3c", "property": "electronic permittivity and Born charges", "method": {"name": "HSE06 perturbation theory, with the ions held, on the structure from r²SCAN+U+rVV10 (U = 1.7 eV on Mn), in its magnetic order", "program": "dft", "known_error": "In our tests of HSE06 on 15 magnetic insulators, beside four in which it gave no value or didn't finish, the electronic permittivity was typically 6% from the measured one, and no crystal's mean error was much over 10%, except in two compounds of Eu, whose values were 20 and 51% too high."}, "notes": ["The indices and the reflectance, at normal incidence, hold well below the gap and above the vibrations, and the polarisability is by Clausius and Mossotti's relation.", "Tensors have x along a and y in the plane of a and b, and a Born tensor is that of the atom at its site's listed position, with a row for each direction of the field.", "The structure's stability wasn't tested in HSE06.", "The remaining notes are on the crystal's structure and ground state.", "In our tests on five chlorides and bromides, the gap in r²SCAN with a U was up to 1.5 eV too narrow.", "r²SCAN+U+rVV10 can choose the wrong magnetic order, or give one to a crystal that really has none."], "caution": "The crystal's structure or ground state is in some doubt; see the notes after the results.", "structure": {"cell": {"a": 11.932, "c": 13.778}, "sites": [["K", "18e", 0.3793, 0, 0.25], ["Na", "6a", 0, 0, 0.25], ["Mn", "6b", 0, 0, 0], ["Cl", "36f", 0.0282, 0.1834, 0.3898]], "relaxed_in": "r²SCAN+U+rVV10 (U = 1.7 eV on Mn)", "starting_structure": "a measured one from the Crystallography Open Database"}, "values": {"electronic_permittivity": 2.54, "refractive_index": 1.59, "principal_refractive_indices": [1.594, 1.594, 1.594], "birefringence": 0.0, "reflectance_below_the_gap": 0.052, "electronic_polarisability_Å3_per_formula_unit": 22.9, "electronic_permittivity_tensor": [[2.54, 0, 0], [0, 2.54, 0], [0, 0, 2.54]], "born_charges_e": [{"site": "K", "mean": 1.2, "tensor": [[1.19, 0, 0], [0, 1.3, 0.12], [0, 0.11, 1.1]]}, {"site": "Na", "mean": 1.07, "tensor": [[0.91, 0, 0], [0, 0.91, 0], [0, 0, 1.38]]}, {"site": "Mn", "mean": 2.19, "tensor": [[2.15, 0.03, 0], [-0.03, 2.15, 0], [0, 0, 2.27]]}, {"site": "Cl", "mean": -1.14, "tensor": [[-1.01, 0.17, -0.1], [0.14, -1.26, 0.21], [-0.11, 0.22, -1.16]]}]}, "ground_state": {"method": "r²SCAN+U+rVV10", "program": "dft", "energy_above_hull_meV_per_atom": 0, "magnetic_order": "antiferromagnetic", "kind_of_order_is_decided_in_this_method": false}, "notes_on_the_results": {"notes": ["The remaining notes are on the crystal's structure and ground state.", "The magnetic order is undecided, since the lowest states are too close to rank with confidence.", "The gap depends on the order: in r²SCAN+U+rVV10 and on the same k-points, another state, with a net moment of 5.0 μB per formula unit, has a gap that is 0.17 eV narrower."]}, "run_times": {"this_property": ["HSE06 single point (22 atoms, 2×2×2 k-mesh, spin-polarised): 44 s on 16 vCPUs (Intel Xeon).", "HSE06 DFPT permittivity and Born charges with their ground state (22 atoms, 2×2×2 k-mesh, further k-points of its own for the field's response, spin-polarised): 4.7 min on 32 vCPUs (Intel Xeon).", "Together these used 2.7 vCPU-hours."]}}